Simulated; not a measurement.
{"formula": "La3CeO4Se3", "space_group": "Amm2", "property": "magnetic ground state among collinear orders", "method": {"name": "r²SCAN", "program": "dft", "known_error": "On compounds of Ce, Yb and the actinides in our tests, it told rightly whether a magnet has a net moment or is an antiferromagnet in 29 of 41, and gave moments to 30 of 43 that have no magnetic order. Its competing phases and elements may have used any of our builds. Put on one zero, their energies agreed within 0.13 meV per atom in nine of ten, but about one magnetic run in fifty ended in another state."}, "notes": ["The moments are spins alone, and a site's is that within a sphere whose radius is about 0.4 of its atom's shortest bond.", "r²SCAN leaves the 4f electron of trivalent Ce at the Fermi level, which can make an insulator a metal. A partly filled 4f shell has several states in r²SCAN, and a calculation can end in one that is up to 0.1 eV per atom above the lowest.", "Without a U, r²SCAN can turn an insulating oxide or halide with moments into a metal.", "r²SCAN can give a metal moments that are too large, or that the real one lacks, and can choose the wrong order.", "The moment on Ce is the spin alone, without the orbital moment, which opposes the spin and is usually larger."], "caution": "Some of these results are doubtful; see the notes after them.", "values": {"magnetic_order": "antiferromagnetic", "kind_of_order_is_decided_in_this_method": false, "net_moment_μB_per_formula_unit": 0.0, "site_moments_μB": {"Ce": [0.92, -0.92]}, "list_of_orders": [{"order": "the ground state's order (spins opposed in none of the Ce–Ce pairs at 4.08 Å, all at 6.90 Å and all at 8.54 Å)", "energy_meV_per_magnetic_atom": -89}, {"order": "spins opposed in all of the Ce–Ce pairs at 4.08 Å, half at 6.90 Å and none at 8.54 Å", "energy_meV_per_magnetic_atom": -67}, {"order": "spins opposed in all of the Ce–Ce pairs at 4.08 Å, half at 6.90 Å and all at 8.54 Å", "energy_meV_per_magnetic_atom": -67}, {"order": "spins opposed in none of the Ce–Ce pairs at 4.08 Å, all at 6.90 Å and none at 8.54 Å", "energy_meV_per_magnetic_atom": 0.0}, {"order": "parallel spins", "energy_meV_per_magnetic_atom": 0}]}, "structure": {"cell": {"a": 8.555, "b": 4.091, "c": 13.187}, "sites": [["La", "2a", 0, 0, 0], ["La", "4c", 0.2374, 0, 0.3145], ["Ce", "2b", 0.5, 0, 0.9806], ["O", "2a", 0, 0, 0.4128], ["O", "2b", 0.5, 0, 0.3847], ["O", "4c", 0.2459, 0, 0.9109], ["Se", "2a", 0, 0, 0.6891], ["Se", "4c", 0.3542, 0, 0.6406]], "relaxed_in": "r²SCAN", "starting_structure": "a calculated one from the Open Quantum Materials Database"}, "ground_state": {"method": "r²SCAN", "program": "dft", "energy_above_hull_meV_per_atom": 13}, "notes_on_the_results": {"notes": ["By their coarse meshes of k-points, the list's energies can be several meV off.", "The magnetic order is undecided, since the states that were compared may fill their orbitals differently. The values are for the one that ends lowest. Spins are parallel out to 4.09 Å, and opposed in all of the Ce–Ce pairs at 6.90 Å and in none at 8.18 Å. The spins form alternating (102) layers, 5.2 Å apart.", "This is the lowest state found from seven collinear starts. The list's distances and energies, per Ce, are from rougher runs with fewer k-points, on the structure relaxed from parallel spins. With the two compared states relaxed and with the full k-points, this state lies 88 meV per Ce below parallel spins. The list leaves out further states, from +0.1 up.", "In our runs on such 4f spins, the parallel order and the best opposed one mostly lie within a few meV, so a difference this large probably comes from another filling of the 4f orbitals. So the order is in doubt.", "The ground state's Fermi level lies about 0.2 eV above a gap of about 1.7 eV, with 2 electrons between them for every 22 atoms."]}}